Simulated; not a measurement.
{"formula": "KCr5S8", "space_group": "C2/m", "property": "surface energy and band edges", "of": {"face": "(9 1 -1)", "termination": "KCr5S8, with KCr5S8 at 1.72 Å beneath it as cut"}, "method": {"name": "r²SCAN on a slab, with HSE06 for the band edges that are marked so", "program": "dft", "known_error": "Magnets with a gap are untested, and on ten faces of other crystals ionisation energies were on average 0.8 eV too low in r²SCAN and 0.4 eV off in HSE06, and up to 1.7 and 1.1 too low."}, "notes": ["The slab was started in the crystal's magnetic order, and no other was tried at the face.", "The band edges are the crystal's own, and leave out the face's states in the gap.", "The moments are sizes, for each element's outermost atoms, however deep those lie. Each is within a sphere whose radius is about 0.4 of its atom's shortest bond, so a change in that bond at the face changes the value by that alone.", "The cut breaks 13.2 Cr–S (2.36 to 2.52 Å) and 6.6 K–S (3.33 to 3.58 Å) bonds per nm², for the two new faces together.", "The slab's atoms weren't shaken in DFT, so any distortion that orders the orbitals at the face may have been missed. In our tests with a U on six faces whose ions have a choice of orbitals, shaking lowered two surface energies, by 12 and 23%.", "The slab is bare and stoichiometric. A learned potential (PET-OMat) chose its cut and starting positions, from which r²SCAN relaxed it, with its middle held. A reconstruction may have been missed.", "The remaining notes are on the crystal's structure and ground state.", "r²SCAN can choose the wrong magnetic order, or give one to a crystal that really has none."], "caution": "Some of these results are doubtful; see the notes after them.", "values": {"surface_energy_J_per_m2": 0.9, "ionisation_energy_eV": 5.09, "electron_affinity_eV": 4.02, "ionisation_energy_hse06_eV": 5.58, "electron_affinity_hse06_eV": 3.69, "gap_at_face_eV": 0.49, "filled_surface_states_above_valence_top_eV": 0.23, "empty_surface_states_below_conduction_bottom_eV": 0.34, "tensile_surface_stress_averaged_over_directions_N_per_m": 0.1, "outer_atoms_move_out_from_slab_middle_A": {"S": {"least": -0.02, "greatest": 1.3}, "Cr": {"least": -0.45, "greatest": -0.16}, "K": 1.2}, "moment_within_spheres_of_topmost_atoms_μB": {"Cr": 2.52}, "their_moment_within_spheres_in_the_crystal_μB": {"Cr": 2.64}}, "structure": {"cell": {"a": 17.772, "b": 3.489, "c": 8.675, "beta": 105.01}, "sites": [["K", "2a", 0, 0, 0], ["Cr", "2d", 0, 0.5, 0.5], ["Cr", "4i", 0.1571, 0, 0.4785], ["Cr", "4i", 0.2051, 0, 0.8327], ["S", "4i", 0.0746, 0, 0.6541], ["S", "4i", 0.2616, 0, 0.345], ["S", "4i", 0.3293, 0, 0.0141], ["S", "4i", 0.4145, 0, 0.675]], "relaxed_in": "r²SCAN", "starting_structure": "a measured one from the Crystallography Open Database", "slab": {"atoms": 252, "thickness_A": 15.5, "surface_cell": {"a": 16.23, "b": 18.7, "gamma": 94.8}}}, "ground_state": {"method": "r²SCAN", "program": "dft", "energy_above_hull_meV_per_atom": 0, "magnetic_order": "antiferromagnetic"}, "notes_on_the_results": {"notes": ["Relaxing forms new Cr–S bonds of 2.31 Å in place of severed ones.", "It moves K atoms by up to 3.5 Å, so the values are of a face that has rearranged, and may no longer end as it was cut.", "Another cut of this face gives 0.8 J/m².", "The remaining notes are on the crystal's structure and ground state.", "Against the structure on which the magnetic orders were first compared, the lowest one's relaxation strains the crystal by up to 1.4% and shifts atoms by up to 0.09 Å.", "Without a U, the gap in r²SCAN of a compound with moments on an open d shell can be several times too narrow."]}, "run_times": {"this_property": ["The learned potential PET-OMat, first guess at the structure, which DFT may not use (28 atoms): 9 s on 4 vCPUs (AMD EPYC).", "The learned potential PET-OMat, screening and relaxations of candidate slabs, 6 runs: from 7 s (at most 96 atoms) to 7.3 min (at most 200 atoms, 10 faces) on 16 vCPUs, summing to 18 min.", "r²SCAN relaxation in a fixed cell, 5 runs (spin-polarised, cell with vacuum): from 57 s (56 atoms, 6 k-points, 4 steps) to 5.8 min (112 atoms, 12 k-points, 4 steps) on 16 vCPUs (AMD EPYC), summing to 17 min.", "r²SCAN relaxation in a fixed cell, 3 runs (252 atoms, 4 k-points, spin-polarised, cell with vacuum): from 4.2 min to 11 min (both of those: 6 steps) on 32 vCPUs, summing to 20 min.", "r²SCAN single point, 13 runs (spin-polarised): from 23 s (28 atoms, 80 k-points) to 6.8 min (252 atoms, 4 k-points, cell with vacuum) on 16 vCPUs (AMD EPYC), summing to 31 min.", "r²SCAN single point, 2 runs (252 atoms, 4 k-points, spin-polarised, cell with vacuum): 6.7 to 7.1 min each on 32 vCPUs (Intel Xeon).", "r²SCAN single point with band energies, 3 runs (spin-polarised): from 10 s (28 atoms, 24 k-points, bands at 1 k-point) to 21 min (252 atoms, 4 k-points, bands at 14 k-points, cell with vacuum) on 16 vCPUs (AMD EPYC), summing to 29 min.", "r²SCAN single point with band energies, 2 runs (252 atoms, 4 k-points, bands at 10 k-points, spin-polarised, cell with vacuum): 16 to 18 min each on 32 vCPUs (Intel Xeon).", "HSE06 single point with band energies (28 atoms, 24 k-points, bands at 3 k-points, spin-polarised): 55 s on 32 vCPUs (AMD EPYC).", "HSE06 single point, 4 runs (spin-polarised, cell with vacuum): from 6.1 min (56 atoms, 6 k-points) to 14 min (168 atoms, 1 k-point) on 16 vCPUs (AMD EPYC), summing to 45 min.", "Together these used 74 vCPU-hours.", "These runs were for 4 cuts of its faces together."]}}